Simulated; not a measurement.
{"step": "Rh(MeCp)(chd)* → Rh(chd)* + (MeCp)*", "abbreviations": {"MeCp": "methylcyclopentadienyl, C6H7", "chd": "1,3-cyclohexadiene, C6H8"}, "face": "Rh(211)", "about": "Part of a network of reactions for the thermal atomic layer deposition of Rh on itself. The slab was cut from the crystal at rev-vdW-DF2's lattice (a = 3.811 Å), and is 8.4 Å thick, with its lowest 50% of atoms held. It has (111) terraces three atoms wide, between (100) steps. In rev-vdW-DF2's tests of this slab with Cl, CO and an adatom, a finer k-mesh than the energies' moved an energy of adsorption by up to 0.02 eV (1.3%), a wider cell (where the site was the same) by 0.006 eV (0.4%), and more held layers by 0.03 eV (1.7%), where the percentages are of those energies' mean size. The clean slab has no moment in rev-vdW-DF2, but r²SCAN+rVV10 has a magnetic state that is 2 meV an atom lower, which isn't used.", "method": "Plane-wave PAW DFT in our DFT code. rev-vdW-DF2 made the structures and vibrations, from starts that learned potentials proposed, and r²SCAN+rVV10, optB88-vdW and RPBE are single points on those structures. optB88-vdW is close kin to rev-vdW-DF2, so their agreement shows little, and RPBE has no dispersion, so it binds large fragments too weakly. A star marks what is adsorbed. Each fragment is alone in its cell on a clean face, where a film that grows is crowded and rough. Energies are electronic, with no zero-point energy unless they say so. The slab is Rh120, with its lowest 60 atoms held, in a cell of 1.78 nm² by 27.5 Å, with a dipole correction. Its k-mesh is 2×2 shifted for structures and 2×2 shifted for energies, which are extrapolated from a Gaussian smearing of 0.2 eV. Each energy had a search for lower electronic states. rev-vdW-DF2's also tested for a magnet, and the other methods have spin only where it found one. Wavenumbers are with the slab held still, so by the reduced mass the stretch of a bond to one of its atoms is too low, by up to about half where that atom is much the lighter. Reactants and products are each at their lowest found, and apart, from runs that aren't among those timed here. For a metal complex that any cycle doses, a whole silane, H2, O2, O3 and N2O, that is only among the forms in which it lands from the gas. Free molecules and solids were relaxed in rev-vdW-DF2 too, in cells and meshes of their own, and each method has one cutoff for them and the slab. Atoms count as bonded within 1.22 times the sum of their covalent radii plus 0.1 Å, and hollows of different stacking aren't told apart.", "search": "The learned potential PET-MAD began 32 scans, and refined the lowest, which it also tried at 24 other places. Another learned potential climbed from 32 copies of the lowest tops. A second search began from a low pose of Rh(MeCp)(chd)* that DFT had relaxed. DFT tried 5 of the lowest paths, and a lower one may exist. Moves between sites and conformers are taken to be faster than the step. One calculator jumped between all these structures, which is the likely cause of any warning on its trajectory's energy.", "known_errors": ["Against 15 barriers of small molecules on Ru, Rh, Ir and NiAl, derived from measurements (three are those of functionals that match molecular beams, one of them RPBE), the mean absolute error was 0.41 eV (46% of the mean size) in rev-vdW-DF2, 0.50 (55%) in r²SCAN+rVV10, 0.35 (39%) in optB88-vdW and 0.16 (18%) in RPBE. On average rev-vdW-DF2 put the 7 from the gas 0.56 eV (77%) too low, the 5 splittings on the surface 0.29 eV (31%) too low and the 3 recombinations 0.28 eV (22%) too high. In rev-vdW-DF2, 29 differences between them of over 0.2 eV (0.87 on average) were 58% off, and 86% had the right sign. So rev-vdW-DF2 missed our pass mark (0.2 eV and 25%, with differences under 50% off and 85% right in sign). RPBE met it. Trends between faces are barely tested. No measured case had a halogen, a precursor or a large ligand, or was on Mo or a silicide.", "In all 26 whole reactions that were checked against tabulated enthalpies (of metal halides, carbonyls and RuO₄), all four methods put the way from the gaseous precursor to the film too far uphill, by a mean 1.6 to 1.9 eV a molecule (47% to 57% of the mean size). Their spread doesn't show this error, and how it's shared among the steps is unknown.", "A random 162 steps were searched again on PET-MAD alone, about three times as hard and from another seed. In rev-vdW-DF2 its top was over 0.1 eV lower (about 14% of a typical barrier) in 24, and that much higher in 11. Only 10 of the lower ones were converged saddles that lead to the products, and those were at most 0.5 eV lower.", "As a test of the program alone, VASP made r²SCAN+rVV10 single points on the same structures for 1099 steps of smaller fragments without spin. Its barriers differed from our DFT code's by a mean 0.004 eV (0.6% of their mean size), and by at most 0.03."], "outcome": "The top is a saddle that was converged on DFT's forces, with a negative curvature along its mode. DFT relaxations from its two sides gave the structures before and after it. Those could stop at 0.05 eV/Å, so either may be a shelf and no true minimum. It's the highest point of a path of several stages, not all of which DFT followed. The reactants are still whole on both sides of this saddle, so it only changes how they're bound. A further search went on from there towards the products, and its top lies 0.43 eV lower in rev-vdW-DF2.", "top_above_the_reactants_eV": {"rev-vdW-DF2": 0.05, "r²SCAN+rVV10": 0.05, "optB88-vdW": 0.04, "RPBE": 0.02, "range": "0.03 eV, of values near zero (0.01 eV without RPBE)"}, "top_above_the_free_molecule_eV": {"rev-vdW-DF2": -3.26, "r²SCAN+rVV10": -3.91, "optB88-vdW": -3.19, "RPBE": 0.05, "range": "3.96 eV, 152% of their mean size (0.72 eV without RPBE)", "signs": "differ, but only by RPBE's"}, "reaction_energy_eV": {"rev-vdW-DF2": -1.84, "r²SCAN+rVV10": -1.82, "optB88-vdW": -1.88, "RPBE": -2.44, "range": "0.62 eV, 31% of their mean size (0.06 eV without RPBE)", "signs": "agree"}, "rates": {"about": "By transition-state theory, at kT/h over the highest in free energy of the top and the two sides, with no tunnelling, diffusion or count of equivalent paths. Where two fragments meet, a constant is per site, and is to be multiplied by both coverages. The adsorbate's atoms vibrate harmonically on a rigid slab, with imaginary modes and those under 50 cm⁻¹ raised to that, which understates the entropy of what is loosely bound.", "°C": [200, 300, 400], "forward": {"rev-vdW-DF2_zero_point_change_to_the_top_eV": -0.02, "rev-vdW-DF2_prefactor_over_the_top_at_300_°C_per_s": "5.1e+12", "log10_rate_constant_per_s": {"rev-vdW-DF2": [12.4, 12.4, 12.5], "r²SCAN+rVV10": [12.3, 12.4, 12.5], "optB88-vdW": [12.4, 12.5, 12.5], "RPBE": [12.6, 12.7, 12.7], "range": [0.3, 0.3, 0.2], "range_without_RPBE": [0.1, 0.1, 0.0]}}, "backward": {"rev-vdW-DF2_zero_point_change_to_the_top_eV": -0.03, "rev-vdW-DF2_prefactor_over_the_top_at_300_°C_per_s": "2.1e+12", "log10_rate_constant_per_s": {"rev-vdW-DF2": [-7.4, -3.9, -1.5], "r²SCAN+rVV10": [-7.2, -3.8, -1.4], "optB88-vdW": [-7.8, -4.3, -1.8], "RPBE": [-13.6, -9.1, -5.9], "range": [6.4, 5.3, 4.5], "range_without_RPBE": [0.6, 0.5, 0.4]}}, "from_the_gas": {"about": "Of an ideal gas that is trapped at every collision, and then either leaves or takes this step, on 15 sites a nm².", "collisions_per_site_and_s_at_10_Pa": [5000.0, 4500.0, 4200.0], "log10_chance_per_collision": {"rev-vdW-DF2": [0.0, 0.0, 0.0], "r²SCAN+rVV10": [0.0, 0.0, 0.0], "optB88-vdW": [0.0, 0.0, 0.0], "RPBE": [-6.3, -6.3, -6.3], "range": [6.3, 6.3, 6.3], "range_without_RPBE": [0.0, 0.0, 0.0]}}}, "in_rev-vdW-DF2": {"apart": {"Rh(MeCp)(chd)*": "Rh to 5 Rh; C to 1 Rh (×5)", "Rh(chd)*": "Rh to 5 Rh; C to 1 Rh (×2)", "(MeCp)*": "C to 1 Rh (×5)"}, "along_the_path": {"before": {"eV_against_the_top_on_the_structures_mesh": -0.04, "parting_Rh1–C7_Å": 2.21, "bonded": "Rh to 5 Rh; C to 1 Rh (×5)"}, "top": {"eV_against_the_top_on_the_structures_mesh": 0.0, "parting_Rh1–C7_Å": 2.21, "bonded": "Rh to 5 Rh; C to 1 Rh (×5)"}, "after": {"eV_against_the_top_on_the_structures_mesh": -0.54, "parting_Rh1–C7_Å": 2.15, "bonded": "Rh to 5 Rh; C to 1 Rh (×6)"}}, "at_the_top": {"bonds_to_the_slab_Å": {"Rh1–Rh(s)": [2.6, 2.68, 2.72, 2.73, 2.75], "C6–Rh(s)": [2.24], "C9–Rh(s)": [2.13], "C11–Rh(s)": [2.22], "C13–Rh(s)": [2.16], "C19–Rh(s)": [2.13]}, "own_bonds_Å": {"C2–C6": 1.51, "Rh1–C7": 2.21, "C6–C7": 1.49, "C7–C9": 1.51, "C9–C11": 1.48, "C6–C13": 1.45, "C11–C13": 1.47, "Rh1–C15": 2.15, "Rh1–C17": 2.48, "C15–C17": 1.44, "C17–C19": 1.44, "C19–C21": 1.52, "C21–C24": 1.53, "Rh1–C27": 2.26, "C15–C27": 1.41, "C24–C27": 1.51}, "bader_charge_e": -0.21, "bader_charges_e": {"Rh1": 0.21, "C2": 0.02, "C6": -0.05, "C7": -0.09, "C9": -0.14, "C11": -0.1, "C13": -0.13, "C15": -0.08, "C17": -0.08, "C19": -0.09, "C21": 0.02, "C24": 0.03, "C27": -0.08}, "work_function_eV": {"clean": 5.14, "with_it": 4.22}, "d_band_centre_of_the_bonded_atoms_when_clean_eV": -1.77, "largest_move_of_a_slab_atom_Å": 0.25, "wavenumbers_cm-1": "84i 58 73 107 122 130 141 153 160 179 198 210 233 258 265 294 314 350 371 429 507 512 527 551 569 613 722 733 745 780 781 795 813 814 871 876 885 896 902 909 942 953 971 980 991 1008 1042 1048 1101 1111 1119 1132 1176 1192 1201 1247 1255 1263 1289 1318 1333 1344 1352 1367 1391 1408 1419 1428 1445 2620 2710 2857 2873 2891 2929 2939 2957 2983 3000 3002 3014 3055 3067 3081", "structure_Å": "Rh1 0.00 0.00 0.90; C2 2.85 -1.26 2.58; H3 2.84 -0.18 2.36; H4 3.89 -1.61 2.52; H5 2.50 -1.39 3.63; C6 1.96 -2.04 1.65; C7 0.48 -1.97 1.78; H8 0.17 -1.73 2.80; C9 -0.07 -3.33 1.42; H10 -0.68 -3.78 2.22; C11 1.08 -4.13 0.94; H12 1.09 -5.21 1.16; C13 2.32 -3.37 1.21; H14 3.20 -3.88 1.63; C15 -0.37 0.60 2.93; H16 0.02 -0.12 3.65; C17 -1.76 0.56 2.56; H18 -2.36 -0.31 2.86; C19 -2.44 1.76 2.13; H20 -3.51 1.79 2.37; C21 -1.68 3.04 2.42; H22 -2.14 3.94 1.91; H23 -1.81 3.27 3.50; C24 -0.18 2.98 2.09; H25 -0.02 3.26 1.02; H26 0.36 3.75 2.67; C27 0.43 1.64 2.40; H28 1.49 1.64 2.66; Rh(s) -0.23 1.47 -1.39; Rh(s) 0.30 -1.17 -1.39; Rh(s) 2.16 0.58 -0.64; Rh(s) -2.41 1.06 0.12; Rh(s) -1.92 -1.63 0.01; Rh(s) 2.70 -2.07 -0.47; Rh(s) -1.41 -4.21 0.02; Rh(s) 0.86 -3.86 -1.25"}}, "notes": ["Whatever has over nine atoms other than H is in a wider cell than the rest. Each energy is taken against its own cell's clean slab."], "doubts": ["Some of these results are doubtful; see the notes after them."], "notes_on_the_results": {"doubts": ["Rh(MeCp)(chd)* has a ring that lies on the slab, and holds its Rh by only one carbon, so it's well on the way to splitting."]}, "run_times": ["a search for a fragment's poses with the learned potential PET-MAD (148 atoms): 2,821 s on 16 vCPUs (AMD EPYC).", "a search for a step's saddles with the learned potential PET-MAD, 3 runs (148 atoms): 2,049 to 5,665 s each on 16 vCPUs (AMD EPYC, AMD EPYC 9755).", "rev-vdW-DF2 search for a saddle and its ends in our DFT code, with the learned potential PET-MAD choosing the steps, 4 runs (148 atoms): 2,347 to 9,603 s each on 16 vCPUs (AMD EPYC 9755, Intel Xeon, Intel Xeon Platinum 8488C).", "rev-vdW-DF2 relaxation of a slab in our DFT code (120 atoms): 124 s on 16 vCPUs (AMD EPYC).", "rev-vdW-DF2 single point on a slab in our DFT code, with a search for lower electronic states, 3 runs (120 to 148 atoms): 92 to 1,080 s each on 16 vCPUs (AMD EPYC, AMD EPYC 9755).", "r²SCAN+rVV10 single point on a slab in our DFT code, with a search for lower electronic states, 2 runs (120 to 148 atoms): 231 to 663 s each on 16 vCPUs (AMD EPYC, AMD EPYC 9755).", "optB88-vdW single point on a slab in our DFT code, with a search for lower electronic states, 2 runs (120 to 148 atoms): 150 to 236 s each on 16 vCPUs (AMD EPYC, AMD EPYC 9755).", "RPBE single point on a slab in our DFT code, with a search for lower electronic states, 2 runs (120 to 148 atoms): 76 to 164 s each on 16 vCPUs (AMD EPYC, AMD EPYC 9755).", "searches for saddles and their ends with a learned potential, and not DFT (148 atoms): 51 s on one shared H100.", "rev-vdW-DF2 force constants of an adsorbate by finite differences in our DFT code, 5 runs (148 atoms): 3,606 to 4,144 s each on 16 vCPUs (AMD EPYC 9755)."]}